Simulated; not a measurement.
{"formula": "Ag3ZrF7", "space_group": "Cm", "property": "elastic stiffness", "method": {"name": "r²SCAN, from the stresses under small strains with the atoms relaxed, at 0 K", "program": "dft", "known_error": "In our tests of r²SCAN on semiconductors and insulators without moments, the bulk modulus was typically 6% from the measured one (167 crystals), and the shear modulus 4%, mostly too high (57)."}, "notes": ["The remaining notes are on the crystal's structure and ground state.", "r²SCAN puts Cu's and Ag's filled d levels too high, so such a compound's gap is typically 1 to 2 eV too narrow, and can close."], "caution": "Some of these results are doubtful; see the notes after them.", "values": {"bulk_modulus_GPa": null, "shear_modulus_GPa": null, "young_modulus_GPa": null, "poisson_ratio": null, "elastically_stable": null, "elastic_constants_GPa": null, "density_g_per_cm3": 5.69}, "structure": {"cell": {"a": 7.73, "b": 7.612, "c": 6.272, "beta": 119.99}, "sites": [["Ag", "2a", 0, 0, 0], ["Ag", "4b", 0.0103, 0.214, 0.6062], ["Zr", "2a", 0.5563, 0, 0.1073], ["F", "2a", 0.3392, 0, 0.2043], ["F", "2a", 0.6304, 0, 0.8292], ["F", "2a", 0.8697, 0, 0.2804], ["F", "4b", 0.1453, 0.2884, 0.338], ["F", "4b", 0.3651, 0.1892, 0.8626]], "relaxed_in": "r²SCAN", "starting_structure": "a calculated one from the Alexandria database"}, "ground_state": {"method": "r²SCAN", "program": "dft", "energy_above_hull_meV_per_atom": 15, "magnetic_order": "none"}, "notes_on_the_results": {"notes": ["A strain of about 1% moves atoms by up to 0.17 Å, too far for the stresses to be taken as linear in it, so there are no reliable elastic constants. The crystal is very soft along that motion, or unstable. Atoms of the site F1, counting that element's sites in the structure's order, move furthest, one of them roughly along b, under the strain ε₂ = −1%, ε₄ = +1.5% (x along a and y in the plane of a and b).", "A linear fit to the stresses all the same gives, in GPa, C₁₁ = 80.9, C₁₂ = 42.5, C₁₃ = 44.6, C₂₂ = 46.5, C₂₃ = 34.0, C₃₃ = 82.3, C₄₄ = −13.3, C₅₅ = 18.8, C₆₆ = 18.8, C₁₅ = 15.1, C₂₅ = 7.3, C₃₅ = 14.3, C₄₆ = 1.3 (atoms relaxed under strains of about 1%, x along a and y in the plane of a and b). By those the crystal would be mechanically unstable, but such a fit can't show that it is. These numbers may be far off, and don't count as results."]}, "run_times": {"this_property": ["r²SCAN relaxation in a fixed cell for the elastic constants, 8 runs (11 atoms, 128 k-points): from 15 s (6 steps) to 28 s (7 steps) on 16 vCPUs (AMD EPYC), summing to 2.8 min."]}}